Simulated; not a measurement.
{"formula": "W2AlSi3", "space_group": "P4mm", "property": "optical response and colour of a metal", "method": {"name": "r²SCAN", "program": "dft", "known_error": "In our tests on 21 metals, its reflectance near 633 nm missed the measured one by 4 percentage points in the median, but by 19 to 28 in copper, TiN and AuAl₂, and in an earlier test by 38 in VN."}, "notes": ["The spectrum is that of independent particles, without local fields or spin–orbit coupling. The free electrons' damping isn't calculated, but taken as 0.1 eV. The transitions between bands are smeared by 0.1 eV, and their lifetimes, which would smooth peaks and dips, are left out.", "A reflectance is a flat surface's at normal incidence, and the colour is that of its mirror reflection in daylight. They and ε are means over polarisations. The film is free-standing and has that mean ε, and the sunlight is AM1.5G. The sphere is far smaller than the wavelength, and a value for a range is a mean over photon energy.", "The lowest plasmon is taken as the first energy at which ε₁ rises through zero with an ε₂ under 2, or under 5 if that zero is sharp. The strongest peak of energy loss can lie far higher. Over 8 eV ε₁ often grazes zero, so the plasmon can be many eV wide, and another zero could have counted. Its energy hasn't been tested against measurement."], "values": {"unscreened_plasma_energy_of_free_electrons_eV": 3.56, "least_unscreened_plasma_energy_over_polarisations_eV": 2.31, "polarisation_of_plasmon_and_onset": "across c", "lowest_plasmon_eV": 20.97, "interband_onset_eV": null, "reflectance_percent": {"450 nm": 44, "550 nm": 41, "633 nm": 39, "650 nm": 39}, "permittivity_at_633_nm": {"ε1": 15, "ε2": 8.9}, "interband_ε2": {"0.5 eV": 28, "0.75 eV": 13, "1 eV": 14, "1.25 eV": 8.8, "1.5 eV": 7.2, "2 eV": 8.8, "3 eV": 17, "5 eV": 25}, "colour_CIELAB": {"L*": 70, "a*": -1, "b*": -3, "C*": 3}, "sunlight_absorbed_by_an_opaque_piece_percent": 57, "daylight_through_a_10_nm_film_percent": 32, "width_of_hyperbolic_range_eV": 0.0, "absorption_of_a_small_sphere_in_water_um2_per_um3": {"400 to 700 nm": 5.7, "700 to 1350 nm": 6.0}, "mean_interband_ε2_from_800_to_2500_nm": 12}, "structure": {"cell": {"a": 3.212, "c": 8.036}, "sites": [["W", "1a", 0, 0, 0], ["W", "1b", 0.5, 0.5, 0.4832], ["Al", "1a", 0, 0, 0.6631], ["Si", "1a", 0, 0, 0.3307], ["Si", "1b", 0.5, 0.5, 0.1618], ["Si", "1b", 0.5, 0.5, 0.832]], "relaxed_in": "r²SCAN", "starting_structure": "a calculated one from the Materials Project"}, "ground_state": {"method": "r²SCAN", "program": "dft", "energy_above_hull_meV_per_atom": 11, "magnetic_order": "none"}, "notes_on_the_results": {"notes": ["The DFT code found the electrons' ground state again for the spectrum, with its own PAW datasets, at the structure that an earlier build had relaxed. Since the spectrum nears the absorption edge of a shell in those datasets' cores, the DFT code then generated new datasets on the fly, with more valence electrons, and repeated the SCF. The spectrum is from those. The spectrum's ε₁ includes, at each photon energy, the part from the empty bands above those that are summed, and from the atoms' cores where their datasets allow that.", "The free electrons' plasma energy is 3.56 eV (4.0 across c and 2.3 along c). The plasmon is given for light polarised across c, where the crystal conducts best. That polarisation's ε₁ first rises through zero at 1.13 eV, but with an ε₂ of 9.5 that is too damped to count as a plasmon. The lowest zero that is sharp, or has little loss, is the plasmon at 20.97 eV.", "Up to 8 eV, the mean ε₂ of the transitions between bands has local peaks of 17 at 3.0 eV and 25 at 5.0 eV. For light polarised across c, the ε₂ of the transitions between bands is already over 1 at 0.3 eV, the lowest energy that is looked at, so no onset is given. A clear window, in which it stays under 1 just above the plasmon, is looked for only where the plasmon lies under 5 eV.", "At 633 nm, depending on the polarisation, it reflects 38% across c and 43% along c, a contrast of 5 points.", "Between 0.5 and 5 eV, a small sphere of it in water absorbs with its most prominent peak at 1.17 eV, where its cross-section for each volume is 8.9 μm² per μm³ and ε is 0.88 + 8.7i for the polarisation that absorbs most. By 5 eV that cross-section has risen further, to 19. The sphere's plasmon needs ε₁ near −3.5 and a small ε₂.", "From 0.59 eV to 1.13 eV, ε₁ is negative for one polarisation and positive for another, and that is the widest of several such stretches. But to count as hyperbolic it has to be larger in size than ε₂ in both, and no such range is 0.05 eV wide. Within that stretch it comes nearest at 0.72 eV, where ε is −18 + 18i across c and 14 + 13i along c."]}, "run_times": {"this_property": ["r²SCAN single point with independent-particle optics (6 atoms, 726 k-points, 37 empty bands, k·p interpolation between 363 of the k-points): 32 s on 16 vCPUs (Intel Xeon)."]}}